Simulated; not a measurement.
{"material": "MgS₀.₈₇₅Se₀.₁₂₅/GaP₀.₅Sb₀.₅ on Si₀.₀₃₁₂₅Ge₀.₉₆₈₇₅(110)", "family": "junctions between semiconductors of different families", "design": {"substrate": "Si0.03125Ge0.96875", "face": "110", "first": "MgS0.875Se0.125", "second": "GaP0.5Sb0.5"}, "junction": "MgS₀.₈₇₅Se₀.₁₂₅/GaP₀.₅Sb₀.₅ on Si₀.₀₃₁₂₅Ge₀.₉₆₈₇₅(110)", "substrate": "Si0.03125Ge0.96875", "face": "110", "method": "VASP. Each layer is strained to the substrate's lattice and relaxed in r²SCAN+rVV10. Its band edges are HSE06's, plus the shift that spin–orbit coupling gives the valence edge in r²SCAN. A superlattice of the two, relaxed in r²SCAN, lines them up. An alloy's conduction edge is the centre of its lowest unfolded valley. Its valence edge comes from the centre of its cell's three top levels, split again by the standard three-band formula, with its parents' calculated splitting under this strain and the cell's own strength of spin–orbit coupling.", "check_against_measurements": {"summary": "Against 14 measured junctions between families, the barrier for holes missed by 0.38 eV on average and by up to 0.75. Ten have germanium or its tin alloy as one side, six of them from one laboratory, and all ten steps came out too large in size. Only two join a III–V to a II–VI, and both came out about 0.2 eV too small. The other two, with silicon and copper chloride, came out 0.6 eV too small, and silicon-rich layers were left out of these rules after that was seen. Ten were measured on (001), where the offset depends on the interface's make-up, and all were calculated on (110). Barriers for electrons missed by 0.34 on average, their changes were no better than predicting none, and the gaps weren't scored.", "properties": {"barrier for holes": {"bar": "missed, with values 0.38 eV off on average against a bar of 0.34, though its error in a change is 0.17 where predicting no change has 0.49", "least_change_taken_as_resolved": "0.65 eV"}}, "failed": {"barrier for electrons": "an error in a change of 0.34 eV, against a bar of 0.17 and 0.33 for predicting no change"}}, "limits": "The atoms are at rest and the interfaces abrupt. Each layer is taken as coherent and uniform, whether or not it could be grown so. This method's gaps are mostly too small, by up to about 0.3 eV in cubic III–V compounds, 0.5 in cubic II–VI ones and 0.9 in ZnO, so it can close a narrow gap that is really open. Real interfaces between families mix and dope each other, which is left out. Against the centre of the top levels in cells of 256 atoms, in r²SCAN without spin–orbit coupling, an alloy's valence edge was mostly within 0.04 eV, but up to 0.12 too low in alloys of very unlike anions, whose highest, partly localised level lay up to 0.18 above it. The small cell also mixes the valleys, so the conduction edge can lie 0.3 eV above the cell's lowest level, and is then uncertain by about 0.1.", "definition": "A barrier is the step in energy that a carrier meets in passing from the first layer into the second, as the mean of the superlattice's two interfaces. For electrons it is the second layer's conduction edge less the first's, and for holes the first layer's valence edge less the second's.", "barriers_eV": {"HSE06": {"electrons": -0.406, "holes": -2.741}, "HSE06 with spin–orbit coupling": {"electrons": -0.406, "holes": -2.797}}, "alignment_as_calculated": "of type I, with both carriers in the second layer, though its smaller barrier is near enough to zero for the method's error to change the type", "first_layer": {"material": "MgS0.875Se0.125", "cell": "one special quasirandom structure of 32 atoms", "unstrained_a_by_Vegards_law_A": 5.683, "mean_strain_in_plane_percent": -0.7, "strain_along_growth_axis_percent": 0.63, "mean_tensile_stress_in_plane_GPa": -0.7, "mean_bond_lengths_A": {"Mg–S": 2.444, "Mg–Se": 2.533}, "band_gap_eV": {"HSE06": 4.292, "HSE06 with spin–orbit coupling": 4.237}, "HSE06_valleys_above_conduction_edge_eV": {"Γ": [0.0], "X": [0.32, 0.32, 0.3], "Δ": [0.51, 0.53, 0.5], "L": [1.74, 1.74, 1.67, 1.67]}, "splitting_of_top_two_valence_bands_from_its_parents_under_this_strain_eV": 0.049, "small_cells_own_highest_level_above_the_valence_edge_eV": 0.019, "structure_before_relaxing": {"cell_A": [[7.98, 0.0, 0.0], [0.0, 11.286, 0.0], [0.0, 0.0, 8.071]], "symbols": ["Mg", "S", "Mg", "S", "Mg", "S", "Mg", "S", "Mg", "S", "Mg", "S", "Mg", "S", "Mg", "S", "Mg", "S", "Mg", "S", "Mg", "Se", "Mg", "S", "Mg", "S", "Mg", "S", "Mg", "S", "Mg", "Se"], "positions_A": [[0.0, 0.0, 1.009], [0.0, 1.411, 3.027], [1.995, 2.822, 3.027], [1.995, 4.232, 1.009], [0.0, 0.0, 5.044], [0.0, 1.411, 7.062], [1.995, 2.822, 7.062], [1.995, 4.232, 5.044], [0.0, 5.643, 1.009], [0.0, 7.054, 3.027], [1.995, 8.464, 3.027], [1.995, 9.875, 1.009], [0.0, 5.643, 5.044], [0.0, 7.054, 7.062], [1.995, 8.464, 7.062], [1.995, 9.875, 5.044], [3.99, 0.0, 1.009], [3.99, 1.411, 3.027], [5.985, 2.822, 3.027], [5.985, 4.232, 1.009], [3.99, 0.0, 5.044], [3.99, 1.411, 7.062], [5.985, 2.822, 7.062], [5.985, 4.232, 5.044], [3.99, 5.643, 1.009], [3.99, 7.054, 3.027], [5.985, 8.464, 3.027], [5.985, 9.875, 1.009], [3.99, 5.643, 5.044], [3.99, 7.054, 7.062], [5.985, 8.464, 7.062], [5.985, 9.875, 5.044]]}, "structure_after_relaxing": {"cell_A": [[7.98, 0.0, 0.0], [0.0, 11.286, 0.0], [0.0, 0.0, 8.088]], "symbols": ["Mg", "S", "Mg", "S", "Mg", "S", "Mg", "S", "Mg", "S", "Mg", "S", "Mg", "S", "Mg", "S", "Mg", "S", "Mg", "S", "Mg", "Se", "Mg", "S", "Mg", "S", "Mg", "S", "Mg", "S", "Mg", "Se"], "positions_A": [[-0.0, 0.03, 1.035], [0.005, 1.428, 3.048], [1.995, 2.849, 3.013], [1.986, 4.234, 1.005], [0.056, 0.039, 5.074], [0.007, 1.421, 7.095], [1.937, 2.904, 7.055], [1.987, 4.257, 5.023], [0.008, 5.643, 0.992], [0.014, 7.02, 2.999], [1.992, 8.444, 3.013], [1.98, 9.866, 1.027], [-0.0, 5.673, 5.031], [0.017, 7.03, 7.077], [1.995, 8.481, 7.095], [1.981, 9.826, 5.043], [3.989, -0.03, 1.095], [3.985, 1.43, 3.049], [5.986, 2.846, 3.059], [5.999, 4.237, 1.035], [3.933, -0.013, 5.02], [3.984, 1.422, 7.101], [6.045, 2.895, 7.087], [5.99, 4.262, 5.057], [3.988, 5.618, 0.987], [3.976, 7.017, 2.995], [5.988, 8.388, 2.954], [5.999, 9.865, 1.023], [3.988, 5.669, 5.035], [3.971, 7.028, 7.081], [5.984, 8.406, 7.158], [5.998, 9.819, 5.047]]}}, "second_layer": {"material": "GaP0.5Sb0.5", "cell": "one special quasirandom structure of 32 atoms", "unstrained_a_by_Vegards_law_A": 5.772, "mean_strain_in_plane_percent": -2.23, "strain_along_growth_axis_percent": 1.23, "mean_tensile_stress_in_plane_GPa": -3.3, "mean_bond_lengths_A": {"Ga–P": 2.369, "Ga–Sb": 2.588}, "band_gap_eV": {"HSE06": 1.145, "HSE06 with spin–orbit coupling": 1.034}, "HSE06_valleys_above_conduction_edge_eV": {"X": [0.51, 0.5, 0.0], "Δ": [0.4, 0.4, 0.0], "L": [0.49, 0.5, 0.1, 0.1], "Γ": [0.36]}, "splitting_of_top_two_valence_bands_from_its_parents_under_this_strain_eV": 0.148, "small_cells_own_highest_level_above_the_valence_edge_eV": 0.082, "structure_before_relaxing": {"cell_A": [[7.98, 0.0, 0.0], [0.0, 11.286, 0.0], [0.0, 0.0, 8.274]], "symbols": ["Ga", "P", "Ga", "P", "Ga", "P", "Ga", "P", "Ga", "Sb", "Ga", "P", "Ga", "P", "Ga", "Sb", "Ga", "Sb", "Ga", "P", "Ga", "P", "Ga", "Sb", "Ga", "Sb", "Ga", "Sb", "Ga", "Sb", "Ga", "Sb"], "positions_A": [[0.0, 0.0, 1.034], [0.0, 1.411, 3.103], [1.995, 2.822, 3.103], [1.995, 4.232, 1.034], [0.0, 0.0, 5.171], [0.0, 1.411, 7.24], [1.995, 2.822, 7.24], [1.995, 4.232, 5.171], [0.0, 5.643, 1.034], [0.0, 7.054, 3.103], [1.995, 8.464, 3.103], [1.995, 9.875, 1.034], [0.0, 5.643, 5.171], [0.0, 7.054, 7.24], [1.995, 8.464, 7.24], [1.995, 9.875, 5.171], [3.99, 0.0, 1.034], [3.99, 1.411, 3.103], [5.985, 2.822, 3.103], [5.985, 4.232, 1.034], [3.99, 0.0, 5.171], [3.99, 1.411, 7.24], [5.985, 2.822, 7.24], [5.985, 4.232, 5.171], [3.99, 5.643, 1.034], [3.99, 7.054, 3.103], [5.985, 8.464, 3.103], [5.985, 9.875, 1.034], [3.99, 5.643, 5.171], [3.99, 7.054, 7.24], [5.985, 8.464, 7.24], [5.985, 9.875, 5.171]]}, "structure_after_relaxing": {"cell_A": [[7.98, 0.0, 0.0], [0.0, 11.286, 0.0], [0.0, 0.0, 8.263]], "symbols": ["Ga", "P", "Ga", "P", "Ga", "P", "Ga", "P", "Ga", "Sb", "Ga", "P", "Ga", "P", "Ga", "Sb", "Ga", "Sb", "Ga", "P", "Ga", "P", "Ga", "Sb", "Ga", "Sb", "Ga", "Sb", "Ga", "Sb", "Ga", "Sb"], "positions_A": [[0.117, 0.173, 1.019], [0.06, 1.479, 3.046], [1.875, 2.952, 3.095], [1.957, 4.134, 1.001], [0.017, 0.313, 5.155], [0.033, 1.474, 7.263], [1.971, 2.836, 7.248], [1.925, 4.127, 5.209], [0.018, 5.502, 0.909], [0.049, 6.978, 3.073], [1.985, 8.657, 2.903], [1.926, 9.964, 0.959], [0.156, 5.654, 5.331], [0.08, 6.946, 7.298], [1.849, 8.482, 7.388], [1.954, 9.919, 5.195], [3.83, 0.024, 0.867], [3.975, 1.438, 3.074], [6.15, 2.837, 2.928], [6.041, 4.139, 0.974], [3.986, 0.172, 5.368], [3.943, 1.498, 7.297], [5.995, 2.714, 7.36], [6.014, 4.164, 5.183], [3.993, 5.35, 1.018], [3.921, 6.964, 3.039], [5.971, 8.485, 3.115], [6.011, 9.919, 0.983], [3.798, 5.504, 5.162], [3.956, 6.968, 7.271], [6.172, 8.302, 7.238], [6.039, 9.935, 5.235]]}}, "superlattice_before_relaxing": {"cell_A": [[7.98, 0.0, 0.0], [0.0, 11.286, 0.0], [0.0, 0.0, 32.702]], "symbols": ["Mg", "S", "Mg", "S", "Mg", "S", "Mg", "S", "Mg", "S", "Mg", "S", "Mg", "S", "Mg", "S", "Mg", "S", "Mg", "S", "Mg", "Se", "Mg", "S", "Mg", "S", "Mg", "S", "Mg", "S", "Mg", "Se", "Mg", "S", "Mg", "S", "Mg", "S", "Mg", "S", "Mg", "S", "Mg", "S", "Mg", "S", "Mg", "S", "Mg", "S", "Mg", "S", "Mg", "Se", "Mg", "S", "Mg", "S", "Mg", "S", "Mg", "S", "Mg", "Se", "Ga", "P", "Ga", "P", "Ga", "P", "Ga", "P", "Ga", "Sb", "Ga", "P", "Ga", "P", "Ga", "Sb", "Ga", "Sb", "Ga", "P", "Ga", "P", "Ga", "Sb", "Ga", "Sb", "Ga", "Sb", "Ga", "Sb", "Ga", "Sb", "Ga", "P", "Ga", "P", "Ga", "P", "Ga", "P", "Ga", "Sb", "Ga", "P", "Ga", "P", "Ga", "Sb", "Ga", "Sb", "Ga", "P", "Ga", "P", "Ga", "Sb", "Ga", "Sb", "Ga", "Sb", "Ga", "Sb", "Ga", "Sb"], "positions_A": [[7.98, 0.03, 1.035], [0.005, 1.428, 3.048], [1.995, 2.849, 3.013], [1.986, 4.234, 1.005], [0.056, 0.039, 5.074], [0.007, 1.421, 7.095], [1.937, 2.904, 7.055], [1.987, 4.257, 5.023], [0.008, 5.643, 0.992], [0.014, 7.02, 2.999], [1.992, 8.444, 3.013], [1.98, 9.866, 1.027], [7.98, 5.673, 5.031], [0.017, 7.03, 7.077], [1.995, 8.481, 7.095], [1.981, 9.826, 5.043], [3.989, 11.256, 1.095], [3.985, 1.43, 3.049], [5.986, 2.846, 3.059], [5.999, 4.237, 1.035], [3.933, 11.273, 5.02], [3.984, 1.422, 7.101], [6.045, 2.895, 7.087], [5.99, 4.262, 5.057], [3.988, 5.618, 0.987], [3.976, 7.017, 2.995], [5.988, 8.388, 2.954], [5.999, 9.865, 1.023], [3.988, 5.669, 5.035], [3.971, 7.028, 7.081], [5.984, 8.406, 7.158], [5.998, 9.819, 5.047], [7.98, 0.03, 9.123], [0.005, 1.428, 11.136], [1.995, 2.849, 11.1], [1.986, 4.234, 9.093], [0.056, 0.039, 13.162], [0.007, 1.421, 15.183], [1.937, 2.904, 15.143], [1.987, 4.257, 13.111], [0.008, 5.643, 9.08], [0.014, 7.02, 11.087], [1.992, 8.444, 11.101], [1.98, 9.866, 9.114], [7.98, 5.673, 13.119], [0.017, 7.03, 15.165], [1.995, 8.481, 15.183], [1.981, 9.826, 13.131], [3.989, 11.256, 9.183], [3.985, 1.43, 11.137], [5.986, 2.846, 11.147], [5.999, 4.237, 9.123], [3.933, 11.273, 13.108], [3.984, 1.422, 15.189], [6.045, 2.895, 15.175], [5.99, 4.262, 13.145], [3.988, 5.618, 9.075], [3.976, 7.017, 11.083], [5.988, 8.388, 11.042], [5.999, 9.865, 9.111], [3.988, 5.669, 13.123], [3.971, 7.028, 15.169], [5.984, 8.406, 15.246], [5.998, 9.819, 13.135], [0.117, 0.173, 17.195], [0.06, 1.479, 19.222], [1.875, 2.952, 19.271], [1.957, 4.134, 17.177], [0.017, 0.313, 21.331], [0.033, 1.474, 23.439], [1.971, 2.836, 23.424], [1.925, 4.127, 21.385], [0.018, 5.502, 17.085], [0.049, 6.978, 19.249], [1.985, 8.657, 19.079], [1.926, 9.964, 17.135], [0.156, 5.654, 21.507], [0.08, 6.946, 23.474], [1.849, 8.482, 23.564], [1.954, 9.919, 21.371], [3.83, 0.024, 17.043], [3.975, 1.438, 19.25], [6.15, 2.837, 19.104], [6.041, 4.139, 17.15], [3.986, 0.172, 21.544], [3.943, 1.498, 23.473], [5.995, 2.714, 23.536], [6.014, 4.164, 21.359], [3.993, 5.35, 17.194], [3.921, 6.964, 19.215], [5.971, 8.485, 19.29], [6.011, 9.919, 17.159], [3.798, 5.504, 21.338], [3.956, 6.968, 23.447], [6.172, 8.302, 23.414], [6.039, 9.935, 21.411], [0.117, 0.173, 25.458], [0.06, 1.479, 27.485], [1.875, 2.952, 27.534], [1.957, 4.134, 25.44], [0.017, 0.313, 29.594], [0.033, 1.474, 31.702], [1.971, 2.836, 31.687], [1.925, 4.127, 29.648], [0.018, 5.502, 25.347], [0.049, 6.978, 27.512], [1.985, 8.657, 27.342], [1.926, 9.964, 25.398], [0.156, 5.654, 29.77], [0.08, 6.946, 31.737], [1.849, 8.482, 31.827], [1.954, 9.919, 29.634], [3.83, 0.024, 25.306], [3.975, 1.438, 27.513], [6.15, 2.837, 27.367], [6.041, 4.139, 25.413], [3.986, 0.172, 29.807], [3.943, 1.498, 31.736], [5.995, 2.714, 31.799], [6.014, 4.164, 29.622], [3.993, 5.35, 25.457], [3.921, 6.964, 27.478], [5.971, 8.485, 27.553], [6.011, 9.919, 25.422], [3.798, 5.504, 29.601], [3.956, 6.968, 31.71], [6.172, 8.302, 31.677], [6.039, 9.935, 29.674]]}, "superlattice_after_relaxing": {"cell_A": [[7.98, 0.0, 0.0], [0.0, 11.286, 0.0], [0.0, 0.0, 32.702]], "symbols": ["Mg", "S", "Mg", "S", "Mg", "S", "Mg", "S", "Mg", "S", "Mg", "S", "Mg", "S", "Mg", "S", "Mg", "S", "Mg", "S", "Mg", "Se", "Mg", "S", "Mg", "S", "Mg", "S", "Mg", "S", "Mg", "Se", "Mg", "S", "Mg", "S", "Mg", "S", "Mg", "S", "Mg", "S", "Mg", "S", "Mg", "S", "Mg", "S", "Mg", "S", "Mg", "S", "Mg", "Se", "Mg", "S", "Mg", "S", "Mg", "S", "Mg", "S", "Mg", "Se", "Ga", "P", "Ga", "P", "Ga", "P", "Ga", "P", "Ga", "Sb", "Ga", "P", "Ga", "P", "Ga", "Sb", "Ga", "Sb", "Ga", "P", "Ga", "P", "Ga", "Sb", "Ga", "Sb", "Ga", "Sb", "Ga", "Sb", "Ga", "Sb", "Ga", "P", "Ga", "P", "Ga", "P", "Ga", "P", "Ga", "Sb", "Ga", "P", "Ga", "P", "Ga", "Sb", "Ga", "Sb", "Ga", "P", "Ga", "P", "Ga", "Sb", "Ga", "Sb", "Ga", "Sb", "Ga", "Sb", "Ga", "Sb"], "positions_A": [[7.984, -0.025, 0.949], [0.009, 1.244, 3.053], [1.978, 2.651, 3.013], [1.957, 4.035, 0.979], [0.058, -0.122, 5.069], [0.007, 1.249, 7.094], [1.932, 2.73, 7.054], [1.981, 4.078, 5.014], [0.005, 5.502, 1.015], [0.007, 6.866, 3.029], [1.981, 8.293, 3.016], [1.964, 9.802, 1.056], [7.978, 5.504, 5.046], [0.013, 6.86, 7.08], [1.992, 8.302, 7.075], [1.978, 9.669, 5.041], [3.985, 11.206, 0.965], [3.978, 1.262, 3.02], [5.998, 2.625, 3.078], [6.027, 4.02, 1.058], [3.925, 11.114, 4.98], [3.979, 1.253, 7.071], [6.044, 2.713, 7.069], [5.992, 4.083, 5.047], [3.989, 5.35, 1.226], [3.972, 6.871, 3.122], [5.986, 8.242, 2.926], [6.016, 9.788, 1.013], [3.985, 5.479, 5.117], [3.972, 6.864, 7.121], [5.984, 8.243, 7.105], [5.996, 9.673, 5.015], [7.982, -0.157, 9.108], [0.005, 1.236, 11.132], [1.987, 2.652, 11.081], [1.982, 4.062, 9.089], [0.066, -0.108, 13.191], [0.036, 1.345, 15.202], [1.929, 2.856, 15.181], [1.984, 4.072, 13.065], [0.007, 5.475, 9.09], [0.011, 6.866, 11.084], [1.984, 8.293, 11.098], [1.978, 9.688, 9.095], [7.992, 5.474, 13.081], [0.064, 6.828, 15.136], [1.989, 8.371, 15.194], [1.98, 9.674, 13.114], [3.986, 11.07, 9.14], [3.984, 1.249, 11.091], [5.99, 2.649, 11.09], [5.994, 4.071, 9.096], [3.926, 11.116, 13.07], [3.957, 1.354, 15.114], [6.054, 2.786, 15.129], [5.992, 4.09, 13.063], [3.978, 5.454, 9.107], [3.972, 6.868, 11.096], [5.989, 8.234, 10.992], [5.999, 9.695, 9.058], [3.974, 5.461, 13.095], [3.93, 6.821, 15.143], [5.992, 8.13, 15.069], [6.002, 9.677, 13.059], [0.112, 0.204, 17.328], [0.051, 1.669, 19.227], [1.879, 3.146, 19.312], [1.968, 4.293, 17.24], [0.011, 0.504, 21.338], [0.033, 1.658, 23.444], [1.979, 3.012, 23.453], [1.933, 4.304, 21.418], [0.011, 5.599, 17.183], [0.049, 7.163, 19.277], [1.98, 8.84, 19.093], [1.937, 10.05, 17.109], [0.157, 5.822, 21.521], [0.078, 7.131, 23.482], [1.851, 8.664, 23.567], [1.949, 10.108, 21.381], [3.861, 0.041, 17.225], [3.974, 1.627, 19.285], [6.134, 3.034, 19.082], [6.022, 4.309, 17.114], [3.988, 0.349, 21.569], [3.948, 1.671, 23.497], [5.993, 2.897, 23.551], [6.02, 4.33, 21.361], [3.987, 5.536, 17.162], [3.929, 7.166, 19.178], [5.981, 8.677, 19.319], [6.026, 9.958, 17.105], [3.808, 5.675, 21.296], [3.956, 7.15, 23.416], [6.17, 8.488, 23.451], [6.042, 10.118, 21.443], [0.118, 0.341, 25.446], [0.063, 1.67, 27.451], [1.876, 3.149, 27.543], [1.96, 4.327, 25.452], [0.013, 0.501, 29.528], [0.024, 1.549, 31.644], [1.983, 2.87, 31.574], [1.925, 4.324, 29.667], [0.018, 5.687, 25.352], [0.058, 7.142, 27.529], [1.988, 8.827, 27.357], [1.931, 10.137, 25.41], [0.145, 5.861, 29.815], [0.051, 7.124, 31.795], [1.885, 8.545, 31.743], [1.953, 10.106, 29.638], [3.836, 0.196, 25.328], [3.971, 1.628, 27.519], [6.147, 3.022, 27.37], [6.037, 4.332, 25.419], [3.99, 0.35, 29.798], [3.96, 1.58, 31.767], [5.99, 2.786, 31.701], [6.019, 4.358, 29.625], [3.993, 5.547, 25.445], [3.917, 7.131, 27.495], [5.973, 8.635, 27.619], [6.013, 10.083, 25.482], [3.809, 5.701, 29.646], [3.986, 7.07, 31.82], [6.143, 8.486, 31.724], [6.045, 10.121, 29.719]]}, "run_times": ["r²SCAN+rVV10 relaxation of a strained layer in VASP, 2 runs (32 atoms): 1,811 to 4,184 s each on 16 vCPUs (AMD EPYC, Intel Xeon).", "r²SCAN and HSE06 levels of a strained layer in VASP, 2 runs (32 atoms): 764 to 2,595 s each on 16 vCPUs (AMD EPYC, Intel Xeon).", "r²SCAN levels of a strained layer, without and with spin–orbit coupling, in VASP, 2 runs (32 atoms): 332 to 971 s each on 16 vCPUs (AMD EPYC).", "r²SCAN relaxation of the superlattice in VASP (128 atoms): 3,698 s on 60 vCPUs (AMD EPYC)."]}